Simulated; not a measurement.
{"formula": "MnAl2Te4", "space_group": "I-42m", "property": "altermagnetism and spin splitting", "method": {"name": "r²SCAN+rVV10", "program": "dft", "known_error": "Its classing of a given order agreed with a second analysis for all 137 antiferromagnets in our tests, so it is as sure as the calculated order and structure."}, "notes": ["These values belong to the calculated collinear order, which may well not be the real one, and another order would have others.", "In the calculated order, spins are opposed in half of the Mn–Mn pairs at 5.93 Å and in half at 7.50 Å. The real crystal's pattern can be another.", "The values leave out spin–orbit coupling.", "The remaining notes are on the crystal's structure and ground state.", "A real form can lie above another if it is made at high pressure or temperature. DFT can also misrank two forms, as r²SCAN puts rutile above anatase, and hcp Co above bcc.", "Without a U, the gap in r²SCAN+rVV10 of a compound with moments on an open d shell can be several times too narrow.", "With spin–orbit coupling a gap in r²SCAN+rVV10 is usually too narrow, so it needn't be nearer the real one than the gap without.", "r²SCAN+rVV10 can choose the wrong magnetic order, or give one to a crystal that really has none."], "caution": "The crystal's structure or ground state is in some doubt; see the notes after the results.", "values": {"is_altermagnet": false, "largest_spin_moment_within_a_sphere_μB": 4.35}, "structure": {"cell": {"a": 5.929, "c": 12.43}, "sites": [["Mn", "2a", 0, 0, 0], ["Al", "4d", 0, 0.5, 0.25], ["Te", "8i", 0.2305, 0.2305, 0.3784]], "relaxed_in": "r²SCAN+rVV10", "starting_structure": "a calculated one from the Materials Project"}, "ground_state": {"method": "r²SCAN+rVV10", "program": "dft", "energy_above_hull_meV_per_atom": 10, "magnetic_order": "antiferromagnetic"}, "notes_on_the_results": {"notes": ["It isn't an altermagnet, since a translation takes one spin's atoms to the other's, which makes the two spins' bands the same at every k-point. None of the orders that were searched is one.", "The remaining notes are on the crystal's structure and ground state.", "The crystal lies 10 meV per atom above another structure of this formula, one built by analogy with a form of MnIn₂Te₄, in space group I-4."]}}